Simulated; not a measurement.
{"formula": "Bi4Si3O12", "space_group": "I-43d", "property": "relaxed structure and ground state", "method": {"name": "SCAN", "program": "VASP 6.6.1", "in_general": "The crystal is relaxed with density functional theory in VASP, a plane-wave PAW code, using SCAN, a meta-GGA functional, with spin. DFT starts from a learned potential's guess (PET-MAD or PET-OMat) where that lies near the starting structure, and from the starting structure too where the guess goes far. A few collinear magnetic orders are tried wherever a moment survives, and the relaxation keeps the starting symmetry unless such an order lowers it. All this is at 0 K, for perfectly ordered crystals, without zero-point energy, spin–orbit coupling, a Hubbard U or long-range dispersion forces. VASP gives the energies, forces and stresses, and our own optimiser moves the atoms and the cell, with the stress corrected for the finite cutoff.", "caveats": ["Spin–orbit coupling, which is left out, may narrow this gap. In our tests on 266 insulators with bismuth, pooled over methods from PBE and r²SCAN to hybrids and G₀W₀, it took 0.45 eV off the gap in the median, and up to 1.7."]}, "structure": {"cell": {"a": 10.281}, "sites": [["Bi", "16c", 0.0834, 0.0834, 0.0834], ["Si", "12a", 0.375, 0, 0.25], ["O", "48e", 0.0388, 0.1178, 0.6884]], "relaxed_in": "SCAN", "starting_structure": "a measured one from the Crystallography Open Database", "before_relaxation": {"space_group": "I-43d", "cell": {"a": 10.287}, "sites": [["Bi", "16c", 0.0849, 0.0849, 0.0849], ["Si", "12a", 0.375, 0, 0.25], ["O", "48e", 0.0389, 0.119, 0.691]]}}, "values": {"volume_Å3_per_atom": 14.3, "density_g_per_cm3": 6.8, "formation_energy_eV_per_atom": -2.097, "band_gap_eV": 4.4, "least_direct_gap_eV": 4.46, "magnetic_order": "none"}, "measured": ["Measured at an unlisted temperature: a = 10.287 Å (Zeitschrift für Kristallographie 212, 48, 1997; COD 9011510). The relaxed volume is 0.2% smaller. In the measured cell, the relaxed fractional coordinates put every atom within 0.03 Å of its measured place."], "notes_on_the_results": {"notes": ["Relaxed Bi₄Si₃O₁₂: space group I-43d, 38 atoms in the primitive cell, 14.30 Å³ per atom, 6.80 g/cm³", "Neighbours: Bi has 6 O (3 at 2.18 and 3 at 2.59 Å). Si has 4 O at 1.63 Å [SiO₄ tetrahedron, angles 107 to 114°]. O has 1 Si at 1.63 Å and 2 Bi at 2.18 and 2.59 Å. The shortest Bi–Si distance is 3.56 Å and Bi–Bi 3.83 Å.", "Formation energy: −2.097 eV per atom, from rhombohedral Bi (space group R-3m), Si (space group Fd-3m) and O₂ molecules.", "Magnetism: no moments survive from a start with parallel spins.", "Band gap (SCAN): 4.40 eV, indirect, from H to a point near k = (0.53, 0, 0). At their nearest, the two edges' k-points lie 0.29 Å⁻¹ apart. The least direct gap is 4.46 eV, at a point near k = (0.81, 0, 0). Spin–orbit coupling, which is left out, may narrow this gap. In our tests on 266 insulators with bismuth, pooled over methods from PBE and r²SCAN to hybrids and G₀W₀, it took 0.45 eV off the gap in the median, and up to 1.7. Here k is in the reciprocal axes of the conventional cell."]}, "run_times": {"this_calculation": ["The learned potential PET-MAD, first guess at the structure, which DFT may not use (38 atoms): 10 s on 4 vCPUs (AMD EPYC).", "VASP, SCAN single point, 2 runs (38 atoms): 12 min (32 k-points) and 14 min (2×2×2 k-mesh, spin-polarised, light settings) on 4 vCPUs (AMD EPYC).", "The learned potential PET-OMat, finite-difference Hessian to precondition DFT's relaxation (38 atoms): 7 s on 4 vCPUs (AMD EPYC).", "VASP, SCAN relaxation (38 atoms, 2×2×2 k-mesh, 7 steps): 12 min on 16 vCPUs (AMD EPYC).", "VASP, SCAN single point with band energies (38 atoms, 3×3×3 k-mesh, bands at 65 k-points): 27 min on 16 vCPUs (AMD EPYC).", "Together these used 12 vCPU-hours."]}}